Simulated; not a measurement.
{"formula": "Sc2Rh5InB2", "space_group": "P4/mbm", "property": "optical response and colour of a metal", "method": {"name": "r²SCAN", "program": "dft", "known_error": "In our tests on 21 metals, its reflectance near 633 nm missed the measured one by 4 percentage points in the median, but by 19 to 28 in copper, TiN and AuAl₂, and in an earlier test by 38 in VN."}, "notes": ["The spectrum is that of independent particles, without local fields or spin–orbit coupling. The free electrons' damping isn't calculated, but taken as 0.1 eV. The transitions between bands are smeared by 0.1 eV, and their lifetimes, which would smooth peaks and dips, are left out.", "A reflectance is a flat surface's at normal incidence, and the colour is that of its mirror reflection in daylight. They and ε are means over polarisations. The film is free-standing and has that mean ε, and the sunlight is AM1.5G. The sphere is far smaller than the wavelength, and a value for a range is a mean over photon energy.", "The lowest plasmon is taken as the first energy at which ε₁ rises through zero with an ε₂ under 2, or under 5 if that zero is sharp. The strongest peak of energy loss can lie far higher. Over 8 eV ε₁ often grazes zero, so the plasmon can be many eV wide, and another zero could have counted. Its energy hasn't been tested against measurement."], "values": {"unscreened_plasma_energy_of_free_electrons_eV": 2.61, "least_unscreened_plasma_energy_over_polarisations_eV": 2.07, "polarisation_of_plasmon_and_onset": "along c", "lowest_plasmon_eV": 13.38, "interband_onset_eV": null, "reflectance_percent": {"450 nm": 44, "550 nm": 51, "633 nm": 51, "650 nm": 51}, "permittivity_at_633_nm": {"ε1": 4.4, "ε2": 20}, "interband_ε2": {"0.5 eV": 40, "0.75 eV": 46, "1 eV": 33, "1.25 eV": 26, "1.5 eV": 24, "2 eV": 20, "3 eV": 14, "5 eV": 11}, "colour_CIELAB": {"L*": 76, "a*": -1, "b*": 7, "C*": 7}, "sunlight_absorbed_by_an_opaque_piece_percent": 47, "daylight_through_a_10_nm_film_percent": 24, "width_of_hyperbolic_range_eV": 0.0, "absorption_of_a_small_sphere_in_water_um2_per_um3": {"400 to 700 nm": 14, "700 to 1350 nm": 4.9}, "mean_interband_ε2_from_800_to_2500_nm": 34}, "structure": {"cell": {"a": 9.412, "c": 3.117}, "sites": [["Sc", "4g", 0.1746, 0.6746, 0], ["Rh", "2c", 0, 0.5, 0.5], ["Rh", "8j", 0.0716, 0.2241, 0.5], ["In", "2a", 0, 0, 0], ["B", "4g", 0.3773, 0.8773, 0]], "relaxed_in": "r²SCAN", "starting_structure": "a calculated one from the Alexandria database"}, "ground_state": {"method": "r²SCAN", "program": "dft", "energy_above_hull_meV_per_atom": 0, "magnetic_order": "none"}, "notes_on_the_results": {"notes": ["The free electrons' plasma energy is 2.61 eV (2.1 across c and 3.4 along c). The plasmon is given for light polarised along c, where the crystal conducts best. That polarisation's ε₁ first rises through zero at 0.40 eV, but with an ε₂ of 59 that is too damped to count as a plasmon. The lowest zero that is sharp, or has little loss, is the plasmon at 13.38 eV.", "For light polarised along c, the ε₂ of the transitions between bands is already over 1 at 0.3 eV, the lowest energy that is looked at, so no onset is given. A clear window, in which it stays under 1 just above the plasmon, is looked for only where the plasmon lies under 5 eV.", "At 633 nm, depending on the polarisation, it reflects 53% across c and 47% along c, a contrast of 6 points.", "The absorption of a small sphere of it in water has no strong, clear peak between 0.5 and 5 eV, but rises to 47 μm² per μm³ by 5 eV. The sphere's plasmon needs ε₁ near −3.5 and a small ε₂.", "From 0.72 eV to 1.53 eV, ε₁ is negative for one polarisation and positive for another, and that is the widest of several such stretches. But to count as hyperbolic it has to be larger in size than ε₂ in both, and no such range is 0.05 eV wide. Within that stretch it comes nearest at 1.08 eV, where ε is 14 + 29i across c and −15 + 31i along c."]}, "run_times": {"this_property": ["r²SCAN single point with independent-particle optics (20 atoms, 224 k-points, 112-point k-mesh for the optics, 284 bands, k·p interpolation between the k-points): 3.6 min on 4 vCPUs (AMD EPYC)."]}}